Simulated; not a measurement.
{"material": "amorphous In₀.₈La₀.₂O₁.₅ on monolayer MoTe₂", "family": "amorphous insulators on monolayer channels", "design": {"channel": "MoTe2", "host": "In", "guest": "La", "share": 0.2, "nitrogen": 0}, "what": "one cell of amorphous In₀.₈La₀.₂O₁.₅", "formula": "In35La9O66", "method": "Quenched from the melt with the learned potential PET-MAD, which also gave the vibrations, and relaxed with its cell in r²SCAN (our DFT code). The gap with vibrations is from one snapshot, so its difference from the gap at rest is noisy. A gap is at Γ. It passes over one filled level for every 20 anions, and up to as many empty ones that are spread over fewer than ten atoms. The optical permittivity is from r²SCAN in VASP.", "check_against_measurements": {"summary": "This method failed its check, against 20 barriers for holes by photoemission on MoS₂ and WS₂ of one or more layers. A change of insulator was 1.31 eV off (root mean square), where 0.5 was allowed and predicting no change gives 1.28. The values were 1.0 eV off, and the worst, one each of TiO₂ and ZnO, 2.5 eV. Three changes of channel on silica were 0.95 eV off, against 0.57. Six conduction edges by internal photoemission were from 0.4 eV too low to 1.4 eV too high. These figures are from before hydrogen was tethered to the anions in the melt. The channel's gap, which the barrier for electrons subtracts, is unchecked, as are the density, the permittivity and the bonds.", "properties": {}}, "caveats": ["By our own rule, a cell is partly crystallised if its cations' strongest Bragg peak is over half a perfect crystal's. Glassy ones have 0.15 to 0.4 of it, and some lie between.", "The hybrid's gaps of these glasses can miss those of real films by about 2 eV either way. Silica's is 9.9 eV against a measured 8.9 (Afanas'ev and Stesmans, 2000)."], "quench_ps": 13.8, "partly_crystallised": false, "density_g_cm3": 6.347, "optical_permittivity_zz": 4.224, "gap_ev": {"r2scan": 1.821, "hse06": 2.721, "dielectric_dependent_pbe0": 3.33, "dielectric_dependent_pbe0_with_vibrations": 3.214}, "cations": {"In": {"anions_around": 5.343, "median_bond_angstrom": 2.156}, "La": {"anions_around": 6.778, "median_bond_angstrom": 2.468}}, "largest_force_left_ev_angstrom": 0.024, "structure_from_learned_potential": {"lattice_angstrom": [[11.93, 0.0, 0.0], [0.0, 11.93, 0.0], [0.0, 0.0, 11.93]], "sites_fractional": [["In", 0.3085, 0.4487, 0.6804], ["O", 0.0913, 0.268, 0.0327], ["O", 0.924, 0.5778, 0.1763], ["In", 0.9245, 0.9525, 0.2332], ["O", 0.2854, 0.6544, 0.3411], ["O", 0.7504, 0.964, 0.146], ["O", 0.7155, 0.7075, 0.1229], ["In", 0.93, 0.6958, 0.3], ["O", 0.9062, 0.7592, 0.6038], ["O", 0.6068, 0.0642, 0.6597], ["O", 0.4549, 0.0605, 0.4844], ["O", 0.3103, 0.8605, 0.4449], ["O", 0.8292, 0.839, 0.3367], ["O", 0.0339, 0.6367, 0.4302], ["La", 0.1988, 0.6798, 0.5409], ["In", 0.6744, 0.8334, 0.2381], ["La", 0.1046, 0.3835, 0.4346], ["O", 0.4206, 0.8633, 0.2356], ["In", 0.5889, 0.5904, 0.1519], ["In", 0.0693, 0.8579, 0.0165], ["O", 0.9125, 0.0838, 0.8027], ["In", 0.2519, 0.2671, 0.9361], ["In", 0.6259, 0.9893, 0.5043], ["O", 0.0306, 0.9515, 0.3941], ["La", 0.5498, 0.9406, 0.8296], ["O", 0.3029, 0.8038, 0.6649], ["O", 0.44, 0.6628, 0.0867], ["O", 0.7355, 0.5922, 0.624], ["O", 0.4448, 0.5282, 0.7613], ["In", 0.068, 0.4986, 0.8039], ["In", 0.181, 0.2007, 0.6713], ["O", 0.179, 0.3593, 0.7618], ["O", 0.8684, 0.114, 0.2789], ["O", 0.2101, 0.4094, 0.2577], ["In", 0.6417, 0.6524, 0.4835], ["In", 0.487, 0.1517, 0.016], ["O", 0.7737, 0.2497, 0.6383], ["In", 0.4247, 0.0222, 0.3084], ["O", 0.0015, 0.0145, 0.0885], ["O", 0.9033, 0.3575, 0.1552], ["O", 0.9593, 0.4841, 0.6595], ["In", 0.4325, 0.6973, 0.7195], ["In", 0.8297, 0.4596, 0.2789], ["O", 0.6696, 0.8228, 0.5394], ["O", 0.774, 0.5435, 0.9221], ["In", 0.7485, 0.7643, 0.6919], ["In", 0.8261, 0.3921, 0.7253], ["In", 0.2552, 0.226, 0.2378], ["In", 0.9996, 0.2039, 0.8897], ["O", 0.6003, 0.717, 0.7836], ["In", 0.3936, 0.501, 0.0321], ["O", 0.1941, 0.5872, 0.7099], ["O", 0.67, 0.3847, 0.8018], ["In", 0.8651, 0.6509, 0.0179], ["In", 0.342, 0.9629, 0.5829], ["In", 0.9737, 0.1918, 0.1492], ["O", 0.8578, 0.1833, 0.0109], ["In", 0.7777, 0.0811, 0.7027], ["O", 0.1032, 0.8855, 0.8529], ["O", 0.4231, 0.2597, 0.8896], ["O", 0.2298, 0.8459, 0.0817], ["O", 0.4502, 0.4656, 0.2012], ["O", 0.9035, 0.8129, 0.9853], ["O", 0.7925, 0.6064, 0.3885], ["O", 0.0266, 0.5773, 0.9542], ["O", 0.5827, 0.6961, 0.3173], ["O", 0.2585, 0.4887, 0.5098], ["O", 0.3971, 0.8008, 0.8743], ["O", 0.3824, 0.0099, 0.7475], ["O", 0.748, 0.9129, 0.7812], ["O", 0.0779, 0.2142, 0.2903], ["O", 0.2463, 0.2435, 0.4257], ["In", 0.8958, 0.5847, 0.5351], ["O", 0.6079, 0.9816, 0.3272], ["La", 0.2012, 0.851, 0.2718], ["La", 0.7484, 0.3523, 0.0081], ["La", 0.8524, 0.2203, 0.4576], ["O", 0.0463, 0.2234, 0.543], ["O", 0.2471, 0.0446, 0.2941], ["La", 0.5433, 0.241, 0.7448], ["La", 0.0792, 0.4575, 0.0986], ["O", 0.4355, 0.1971, 0.2932], ["O", 0.1613, 0.1488, 0.8375], ["O", 0.6811, 0.4455, 0.1969], ["O", 0.1952, 0.0509, 0.5821], ["O", 0.5619, 0.4846, 0.9968], ["O", 0.3629, 0.2765, 0.6407], ["O", 0.2464, 0.4421, 0.9833], ["In", 0.1294, 0.0999, 0.4262], ["In", 0.2614, 0.8993, 0.8158], ["O", 0.4773, 0.3933, 0.4183], ["O", 0.6222, 0.1203, 0.8845], ["La", 0.8247, 0.9899, 0.9579], ["O", 0.936, 0.364, 0.8585], ["In", 0.6146, 0.5485, 0.8418], ["O", 0.8044, 0.0299, 0.5299], ["In", 0.557, 0.3315, 0.2659], ["In", 0.6979, 0.1121, 0.2306], ["In", 0.3446, 0.4882, 0.3443], ["In", 0.4, 0.8271, 0.0548], ["O", 0.0228, 0.8043, 0.1988], ["O", 0.6824, 0.2385, 0.3548], ["O", 0.9054, 0.4088, 0.4262], ["O", 0.4716, 0.671, 0.5356], ["In", 0.8987, 0.8896, 0.4946], ["O", 0.6122, 0.2218, 0.1212], ["O", 0.3262, 0.1968, 0.0833], ["In", 0.4109, 0.2407, 0.473], ["In", 0.4272, 0.7482, 0.3772], ["O", 0.4895, 0.9747, 0.0182]]}, "structure_after_r2scan": {"lattice_angstrom": [[11.833, 0.312, 0.136], [0.312, 11.835, -0.126], [0.136, -0.126, 11.827]], "sites_fractional": [["In", 0.3262, 0.4515, 0.6669], ["O", 0.105, 0.25, 0.0568], ["O", 0.9056, 0.5754, 0.1682], ["In", 0.9156, 0.9393, 0.2299], ["O", 0.2775, 0.6677, 0.3418], ["O", 0.7417, 0.9628, 0.1482], ["O", 0.6933, 0.7043, 0.1034], ["In", 0.9365, 0.6853, 0.2995], ["O", 0.9252, 0.7437, 0.602], ["O", 0.6151, 0.0757, 0.6683], ["O", 0.4542, 0.0695, 0.4909], ["O", 0.3385, 0.8876, 0.4215], ["O", 0.8215, 0.8287, 0.3267], ["O", 0.0344, 0.6047, 0.4236], ["La", 0.1579, 0.6812, 0.5687], ["In", 0.652, 0.8303, 0.2262], ["La", 0.0988, 0.3789, 0.4474], ["O", 0.4516, 0.8574, 0.2182], ["In", 0.5682, 0.5886, 0.1441], ["In", 0.0731, 0.8504, 0.0173], ["O", 0.9203, 0.0878, 0.8078], ["In", 0.2641, 0.2659, 0.9211], ["In", 0.6248, 0.9957, 0.5113], ["O", 0.0243, 0.9353, 0.3945], ["La", 0.5479, 0.9416, 0.8146], ["O", 0.2857, 0.8105, 0.6516], ["O", 0.4284, 0.6547, 0.0529], ["O", 0.7343, 0.5883, 0.627], ["O", 0.4469, 0.5354, 0.7828], ["In", 0.0942, 0.4898, 0.8173], ["In", 0.1598, 0.1947, 0.6637], ["O", 0.2067, 0.3463, 0.7485], ["O", 0.8605, 0.1087, 0.286], ["O", 0.197, 0.3955, 0.2602], ["In", 0.6462, 0.6659, 0.4921], ["In", 0.4965, 0.1498, 0.0143], ["O", 0.7763, 0.2494, 0.6519], ["In", 0.4195, 0.0148, 0.3145], ["O", 0.0077, 0.012, 0.1008], ["O", 0.897, 0.3528, 0.1624], ["O", 0.9857, 0.4751, 0.6578], ["In", 0.4152, 0.7047, 0.7254], ["In", 0.8164, 0.4655, 0.2815], ["O", 0.6954, 0.8296, 0.5469], ["O", 0.7896, 0.6348, 0.8536], ["In", 0.7705, 0.749, 0.7175], ["In", 0.8654, 0.3741, 0.7327], ["In", 0.2405, 0.2122, 0.213], ["In", 0.0141, 0.1847, 0.9113], ["O", 0.587, 0.7344, 0.7707], ["In", 0.4062, 0.4865, 0.9807], ["O", 0.2091, 0.5878, 0.7269], ["O", 0.713, 0.3981, 0.8219], ["In", 0.8559, 0.6614, 0.0118], ["In", 0.3373, 0.9673, 0.5774], ["In", 0.9713, 0.1852, 0.1672], ["O", 0.865, 0.1806, 0.0194], ["In", 0.7925, 0.073, 0.702], ["O", 0.0936, 0.8836, 0.852], ["O", 0.4409, 0.3008, 0.9097], ["O", 0.2334, 0.8547, 0.082], ["O", 0.4325, 0.4613, 0.1741], ["O", 0.9023, 0.8236, 0.0076], ["O", 0.7938, 0.6107, 0.3926], ["O", 0.0199, 0.5791, 0.9579], ["O", 0.5829, 0.6845, 0.3178], ["O", 0.2456, 0.4987, 0.511], ["O", 0.3795, 0.8237, 0.8631], ["O", 0.3771, 0.0228, 0.7386], ["O", 0.7576, 0.9138, 0.7837], ["O", 0.0749, 0.2132, 0.309], ["O", 0.2377, 0.233, 0.4986], ["In", 0.8923, 0.5675, 0.5368], ["O", 0.6039, 0.9766, 0.3364], ["La", 0.199, 0.8505, 0.2695], ["La", 0.7382, 0.3373, 0.022], ["La", 0.8347, 0.2231, 0.4598], ["O", 0.0184, 0.216, 0.5513], ["O", 0.2394, 0.0474, 0.2928], ["La", 0.5764, 0.2641, 0.7513], ["La", 0.0703, 0.451, 0.0969], ["O", 0.4121, 0.1962, 0.289], ["O", 0.1741, 0.137, 0.8352], ["O", 0.6677, 0.4433, 0.2027], ["O", 0.1714, 0.0293, 0.5913], ["O", 0.5884, 0.4914, 0.9855], ["O", 0.439, 0.3165, 0.6302], ["O", 0.2352, 0.4421, 0.9659], ["In", 0.115, 0.0884, 0.4332], ["In", 0.2425, 0.935, 0.807], ["O", 0.4531, 0.4044, 0.403], ["O", 0.6375, 0.1311, 0.8956], ["La", 0.8156, 0.9946, 0.9616], ["O", 0.9765, 0.3549, 0.8663], ["In", 0.6309, 0.5655, 0.829], ["O", 0.806, 0.0309, 0.5268], ["In", 0.5383, 0.3338, 0.2601], ["In", 0.6872, 0.106, 0.2458], ["In", 0.323, 0.4951, 0.3253], ["In", 0.4042, 0.8281, 0.0412], ["O", 0.0317, 0.7872, 0.198], ["O", 0.6513, 0.2328, 0.37], ["O", 0.8926, 0.4053, 0.4304], ["O", 0.476, 0.6812, 0.544], ["In", 0.8789, 0.8719, 0.4915], ["O", 0.6104, 0.2183, 0.1287], ["O", 0.3269, 0.1731, 0.061], ["In", 0.4115, 0.2475, 0.4712], ["In", 0.4268, 0.7388, 0.3827], ["O", 0.504, 0.9703, 0.0047]]}, "run_times": ["r²SCAN and HSE06 on the channel in our DFT code, 2 runs (3 to 12 atoms): 17 to 235 s each on 16 vCPUs (AMD EPYC, Intel Xeon).", "melt, quench and vibrations of the glass with PET-MAD, 6 runs (110 atoms): 834 to 1,153 s each on 4 vCPUs (Intel Xeon).", "r²SCAN relaxation of the glass in our DFT code, 6 runs (110 atoms): 163 to 472 s each on 16 vCPUs (AMD EPYC, Intel Xeon).", "levels of the glass in our DFT code, once with HSE06 and twice with dielectric-dependent PBE0, 6 runs (110 atoms): 335 to 518 s each on 16 vCPUs (AMD EPYC).", "melt and quench of the film with PET-MAD, 16 runs (162 atoms): 1,438 to 3,337 s each on 4 vCPUs (AMD EPYC, Intel Xeon).", "relaxation of the sheet on the film with PET-MAD and D3, 16 runs (198 atoms): 345 to 1,039 s each on 4 vCPUs (AMD EPYC, Intel Xeon).", "r²SCAN+rVV10 relaxation of the stack in our DFT code, 16 runs (198 atoms): 108 to 291 s each on 16 vCPUs (AMD EPYC, Intel Xeon)."]}